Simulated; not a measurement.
{"formula": "HfSnSe3", "space_group": "Pnma", "property": "effective masses", "method": {"name": "r²SCAN+rVV10 without spin–orbit coupling or phonons, as the bare bands' conductivity masses, averaged over each edge's carriers at 300 K", "program": "The DFT code and BoltzTraP2 26.3.1", "known_error": "In our tests against HSE06 with spin–orbit coupling, r²SCAN's mean masses were 8% off for the electrons of 12 semiconductors and 13% off for the holes of nine, which were mostly too light."}, "notes": ["A carrier's mass is the harmonic mean over directions.", "The distance to the next band is the least at one k-point, among the states within 0.1 eV of the edge.", "Spin–orbit coupling on its heavy atoms can change the masses markedly.", "Coordinates of k are in the reciprocal axes of the conventional cell."], "caution": "The crystal's structure or ground state is in some doubt; see the notes after the results.", "structure": {"cell": {"a": 9.642, "b": 3.829, "c": 14.541}, "sites": [["Hf", "4c", 0.1577, 0.25, 0.0504], ["Sn", "4c", 0.0502, 0.25, 0.6664], ["Se", "4c", 0.0175, 0.25, 0.8912], ["Se", "4c", 0.1723, 0.25, 0.4906], ["Se", "4c", 0.2646, 0.25, 0.218]], "relaxed_in": "r²SCAN+rVV10", "starting_structure": "a calculated one from the Alexandria database"}, "values": {"electron_mass_mₑ": 0.61, "electron_masses_by_direction_mₑ": {"along b": 0.21, "along c": 7.8, "along a": 11}, "electron_density_of_states_mass_mₑ": 2.1, "effective_density_of_conduction_states_at_300_K_per_cm3": 7.5e+19, "conduction_bottom_at": "Γ", "distance_to_the_next_conduction_band_eV": 0.0, "hole_mass_mₑ": 0.64, "hole_masses_by_direction_mₑ": {"along a": 0.38, "along b": 0.67, "along c": 1.6}, "hole_density_of_states_mass_mₑ": 1.1, "effective_density_of_valence_states_at_300_K_per_cm3": 2.9e+19, "valence_top_at": "near k = (0.22, 0, 0)", "distance_to_the_next_valence_band_eV": 0.04}, "ground_state": {"method": "r²SCAN+rVV10", "program": "dft", "energy_above_hull_meV_per_atom": 1, "magnetic_order": "none"}, "notes_on_the_results": {"notes": ["The remaining notes are on the crystal's structure and ground state.", "At its size, the gap in r²SCAN+rVV10 is typically 20 to 40% too narrow, by our tests, and can be under half the real one."]}, "run_times": {"this_property": ["r²SCAN+rVV10 single point with band energies, 6 runs (20 atoms, 20 k-points): from 17 s (bands at 28 k-points) to 66 s (bands at 320 k-points) on 16 vCPUs (AMD EPYC), summing to 4.9 min.", "r²SCAN+rVV10 single point with band energies (20 atoms, 20 k-points, bands at 1 k-point): 15 s on 4 vCPUs (AMD EPYC).", "BoltzTraP2, band interpolation and Boltzmann transport (20 atoms, 8 bands, 560 irreducible k-points): 10 s on 4 vCPUs (AMD EPYC).", "Together these used 80 vCPU-minutes."]}}